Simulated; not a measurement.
{"material": "amorphous Al₂Zr₂O₇ on monolayer WS₂", "family": "amorphous insulators on monolayer channels", "design": {"channel": "WS2", "host": "Al", "guest": "Zr", "share": 0.5, "nitrogen": 0}, "what": "band alignment of amorphous Al₂Zr₂O₇ and monolayer WS₂, as the mean of 16 stacks", "method": "A stack is periodic, with one perfect trigonal prismatic sheet of 12 formula units between the two faces of a film of the insulator. The film was melted and quenched alone by the learned potential PET-MAD, with every mass set to 25 u, and four hydrogens on each face, which extra anions balance (two H₂O in an oxide). Restraints kept it within 21 Å, the anions apart, and each hydrogen on an anion near its face. That potential, with D3's dispersion, laid the sheet on the film and set the stack's height. Then r²SCAN+rVV10 relaxed its atoms for up to about eight steps at Γ, and r²SCAN at one other k-point lined up the sheet and the film's middle by the potentials at their atoms. The insulator's edges are medians over 6 cells of the glass alone, which PET-MAD quenched and r²SCAN relaxed. They are from PBE0 with 1/ε∞ of exact exchange, in one snapshot of PET-MAD's zero-point and 300 K vibrations. The sheet is cut from the 2H crystal, as r²SCAN+rVV10 relaxes that. Its edges are the free sheet's in HSE06, each moved as spin–orbit coupling moves r²SCAN's. The code is our DFT code, but for the crystal, the spin–orbit shifts and the glass's ε∞, which are VASP's. The optical permittivity is from r²SCAN in VASP.", "check_against_measurements": {"summary": "This method failed its check, against 20 barriers for holes by photoemission on MoS₂ and WS₂ of one or more layers. A change of insulator was 1.31 eV off (root mean square), where 0.5 was allowed and predicting no change gives 1.28. The values were 1.0 eV off, and the worst, one each of TiO₂ and ZnO, 2.5 eV. Three changes of channel on silica were 0.95 eV off, against 0.57. Six conduction edges by internal photoemission were from 0.4 eV too low to 1.4 eV too high. These figures are from before hydrogen was tethered to the anions in the melt. The channel's gap, which the barrier for electrons subtracts, is unchecked, as are the density, the permittivity and the bonds.", "properties": {}}, "caveats": ["The barriers rest on the dipoles of the film's faces, which the potential and the assumed amount of hydrogen set, and the standard errors leave that out. The potential feels no long-range field, and nothing keeps a film unpolarised. So a stack's barriers are for the film's middle, between faces whose own can differ by 2 eV. An insulator that is grown on a sheet may meet it quite differently, and its screening of the sheet's gap isn't included.", "A stack has a gap if r²SCAN gives it over 0.3 eV at its one k-point. The others are averaged in, and the mean is unsound if they are the majority.", "By our own rule, a cell is partly crystallised if its cations' strongest Bragg peak is over half a perfect crystal's. Glassy ones have 0.15 to 0.4 of it, and some lie between.", "The hybrid's gaps of these glasses can miss those of real films by about 2 eV either way. Silica's is 9.9 eV against a measured 8.9 (Afanas'ev and Stesmans, 2000).", "The quick quench leaves defects in some films, such as molecules of water, or silicon with under four anions."], "against_photoemission": "This very pair wasn't compared. In the check's Al₂O₃ on monolayer WS₂, the barrier for holes is 0.32 eV above one group's measured value. In the check's ZrO₂ on monolayer WS₂, the barrier for holes is 0.57 eV below one group's measured value. This design may miss by another amount.", "percent_of_stacks_with_a_gap": 100.0, "channel_gap_ev": 2.09, "values": {"electron_barrier_ev": 1.801, "hole_barrier_ev": 2.442, "insulator_gap_ev": 6.333, "density_g_cm3": 4.207, "optical_permittivity": 3.596}, "standard_errors_of_sampling": {"electron_barrier_ev": 0.121, "hole_barrier_ev": 0.099, "insulator_gap_ev": 0.062, "density_g_cm3": 0.048, "optical_permittivity": 0.042}, "standard_deviation_between_stacks_ev": 0.368, "with_the_glass_edges_from": {"r2scan": {"electron_barrier_ev": 1.071, "hole_barrier_ev": 1.229}, "hse06": {"electron_barrier_ev": 1.411, "hole_barrier_ev": 1.998}, "dielectric_dependent_pbe0_at_rest": {"electron_barrier_ev": 1.894, "hole_barrier_ev": 2.589}}, "partly_crystallised_but_counted_with_the_rest": {"stacks": "0 of 16", "cells_of_the_glass": "0 of 6"}, "estimate_for_four_sheets": {"how": "No such stack was calculated. Four free sheets' edges are placed by the potentials at their outermost sheet's atoms, in the monolayer's line-up. They are from a 6×6 k-mesh, which can widen the gap by about 0.1 eV.", "electron_barrier_ev": 1.836, "hole_barrier_ev": 2.823, "channel_gap_ev": 1.674}, "definitions": "The barrier for holes is the channel's valence edge less the insulator's, and that for electrons is the insulator's conduction edge less the channel's. By our own rule, the glass's valence edge passes over one filled level for every 20 anions, which in oxides usually puts it 0.2 to 0.7 eV under the highest, and with nitrogen can put it further. Its conduction edge passes over up to as many empty levels that are spread over fewer than ten atoms.", "run_times": ["r²SCAN and HSE06 on the channel in our DFT code, 2 runs (3 to 12 atoms): 22 to 28 s each on 16 vCPUs (AMD EPYC, Intel Xeon).", "melt, quench and vibrations of the glass with PET-MAD, 6 runs (110 atoms): 1,083 to 4,447 s each on 4 vCPUs (AMD EPYC, Intel Xeon).", "r²SCAN relaxation of the glass in our DFT code, 6 runs (110 atoms): 102 to 348 s each on 16 vCPUs (AMD EPYC, Intel Xeon).", "levels of the glass in our DFT code, once with HSE06 and twice with dielectric-dependent PBE0, 6 runs (110 atoms): 188 to 1,112 s each on 16 vCPUs (AMD EPYC, Intel Xeon).", "melt and quench of the film with PET-MAD, 16 runs (133 atoms): 1,001 to 3,455 s each on 4 vCPUs (AMD EPYC, Intel Xeon).", "relaxation of the sheet on the film with PET-MAD and D3, 16 runs (169 atoms): 273 to 948 s each on 4 vCPUs (AMD EPYC, Intel Xeon).", "r²SCAN+rVV10 relaxation of the stack in our DFT code, 16 runs (169 atoms): 58 to 124 s each on 16 vCPUs (AMD EPYC)."]}